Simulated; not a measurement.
{"formula": "NaVS2", "space_group": "R-3m", "property": "Bader charges", "method": {"name": "r²SCAN, with Bader's analysis of the density", "program": "our DFT code", "known_error": "In our tests on over 100 crystals, our DFT code's and VASP's mean charges of an element differed by 0.01 e in the median, and by about 0.3 e at most, in perchlorates, where our DFT code's match a calculation with all the electrons."}, "notes": ["A Bader charge is not an oxidation state: in a salt it's usually smaller, and in an alloy it also counts how the atoms share the space.", "Our own script averages the atoms' charges, and gives any maximum of the density on a bond between two like atoms of a non-metal or metalloid to those atoms.", "Electrons between the atoms, as in an electride, count as an atom's unless the density has a maximum there.", "The remaining notes are on the crystal's structure and ground state.", "Without a U, r²SCAN can turn an insulating sulfide or selenide with moments into a metal, as r²SCAN did GaV₄S₈ in our tests, though most such metals had no gap in HSE06 either.", "r²SCAN can give a metal moments that are too large, or that the real one lacks, and can choose the wrong order."], "caution": "The crystal's structure or ground state is in some doubt; see the notes after the results.", "values": {"mean_charges_e": {"Na": 0.86, "V": 1.56, "S": -1.21}, "mean_basin_volumes_Å3": {"Na": 8.8, "V": 9.9, "S": 26.8}}, "structure": {"cell": {"a": 3.577, "c": 19.586}, "sites": [["Na", "3a", 0, 0, 0], ["V", "3b", 0, 0, 0.5], ["S", "6c", 0, 0, 0.2355]], "relaxed_in": "r²SCAN", "starting_structure": "a calculated one from the Materials Project"}, "ground_state": {"method": "r²SCAN", "program": "our DFT code", "energy_above_hull_meV_per_atom": 0, "magnetic_order": "ferromagnetic", "kind_of_order_is_decided_in_this_method": false}, "notes_on_the_results": {"notes": ["The remaining notes are on the crystal's structure and ground state.", "The magnetic order is undecided, since the lowest states are too close to rank with confidence.", "A distortion to a lower symmetry strains the crystal by up to 1.5%, which is averaged out in the structure that is given."]}, "run_times": {"this_property": ["Our DFT code, r²SCAN single point with Bader charges (16 atoms, 324 k-points, spin-polarised): 51 s on 16 vCPUs (AMD EPYC)."]}}